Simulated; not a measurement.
{"formula": "YAl3(BO3)4", "space_group": "R32", "property": "point defect", "of": {"defect": "B vacancy", "site": ["B", "9e", 0.557, 0, 0.5]}, "method": {"name": "HSE06 supercell at one k-point, with the atoms held where r²SCAN left them after a search in PBEsol, and corrected for its size", "program": "VASP 6.6.1, with our DFT code for the band gap and the permittivities, and pydefect 0.10.1 for the correction", "known_error": "This sort of defect wasn't checked systematically, but donors' levels deeper than 0.1 eV were 0.3 eV from measured ones on average, and anion vacancies' 0.5 eV."}, "notes": ["The remaining notes are on the crystal's structure and ground state.", "The gap in r²SCAN is typically 20 to 30% too narrow, by our tests."], "caution": "Some of these results are doubtful; see the notes after them.", "values": {"stable_charges": null, "transition_levels": null}, "structure": {"cell": {"a": 9.286, "c": 7.225}, "sites": [["Y", "3a", 0, 0, 0], ["Al", "9d", 0.4442, 0, 0], ["B", "3b", 0, 0, 0.5], ["B", "9e", 0.557, 0, 0.5], ["O", "9e", 0.1488, 0, 0.5], ["O", "9e", 0.4087, 0, 0.5], ["O", "18f", 0.0331, 0.816, 0.1881]], "relaxed_in": "r²SCAN", "starting_structure": "a calculated one from the Materials Project"}, "ground_state": {"method": "r²SCAN", "program": "our DFT code", "energy_above_hull_meV_per_atom": 0, "magnetic_order": "none"}, "notes_on_the_results": {"notes": ["Charges from +3 to −3 were calculated, in a supercell of 120 atoms whose images lie 11.0 Å apart. There, at one mean-value k-point, away from Γ, VASP relaxed 41 defect structures with PBEsol, and then, with r²SCAN, the best at each charge that the defect held. A relaxation stops, often at its first step in the second functional, once it is predicted to gain under 4 meV more in the first or 8 meV in the second, and that gain is counted. One that runs out of steps may have up to 50 meV left. The size correction (after Kumagai and Oba) uses a static permittivity of 9.8 to 10.9 by axis. Of two sites it is on the one that is lowest at a charge of −3, by 2.44 eV in PBEsol. Its other charges were started only there, and on another site its levels may differ.", "VASP then ran HSE06 on seven of the defect's structures and on the perfect cell, with the atoms held. Those are the states that were stable in r²SCAN or might become so, and the hybrid hasn't tested any other charge. The valence-band top is the perfect cell's highest level, moved by r²SCAN's step from its k-point to the true top, and the gap of 7.4 eV is HSE06's by our DFT code.", "Its levels in HSE06 aren't settled, since not every run finished soundly.", "Counting from the valence-band top, the study from r²SCAN's energies, in the same gap, has (+3/+2) at 0.04 eV; (+2/+1) at 0.91 eV; (+1/−1) at 2.32 eV; (−1/−2) at 3.47 eV; (−2/−3) at 3.75 eV. Not all of that study's levels are settled.", "These further numbers aren't settled. By HSE06's own states, at +2, +1, 0, −1, −2 and −3, (+2/+1) lies 0.75 eV above the valence-band top, (+1/−1) lies 2.37 eV above the valence-band top and (−1/−3) lies 3.59 eV above the valence-band top."]}, "run_times": {"this_property": ["Our DFT code, r²SCAN single point (20 atoms, 4×4×4 k-mesh): 9 s on 4 vCPUs (AMD EPYC).", "Our DFT code, HSE06 single point with band energies (20 atoms, 28 k-points, bands at 4 k-points): 42 s on 16 vCPUs (AMD EPYC).", "Our DFT code, r²SCAN single point with band energies (20 atoms, 100 k-points, bands at 4 k-points): 10 s on 4 vCPUs (AMD EPYC).", "Our DFT code, r²SCAN DFPT Γ-point phonons, permittivity and Born charges with their ground state (20 atoms, 4×4×4 k-mesh, further k-points of its own for the field's response): 20 s on 16 vCPUs (AMD EPYC).", "pydefect, finite-size charge corrections, 48 runs: 2 to 3 s each on 4 vCPUs, summing to 1.9 min.", "Its runs, timed or not, include those on the perfect crystal, and the semilocal search for the defect's structures."]}}